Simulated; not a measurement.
{"formula": "CuCrHfS4", "space_group": "P2_1/m", "property": "Bader charges", "method": {"name": "r²SCAN, with Bader's analysis of the density", "program": "our DFT code", "known_error": "In our tests on over 100 crystals, our DFT code's and VASP's mean charges of an element differed by 0.01 e in the median, and by about 0.3 e at most, in perchlorates, where our DFT code's match a calculation with all the electrons."}, "notes": ["Sites are numbered by element in the order of the structure's list, and are given only where an element's atoms differ by 0.05 e or more.", "A Bader charge is not an oxidation state: in a salt it's usually smaller, and in an alloy it also counts how the atoms share the space.", "Our own script averages the atoms' charges, and gives any maximum of the density on a bond between two like atoms of a non-metal or metalloid to those atoms.", "Electrons between the atoms, as in an electride, count as an atom's unless the density has a maximum there.", "The values leave out spin–orbit coupling.", "The remaining notes are on the crystal's structure and ground state.", "Without a U, r²SCAN can turn an insulating sulfide or selenide with moments into a metal, as r²SCAN did GaV₄S₈ in our tests, though most such metals had no gap in HSE06 either.", "r²SCAN can give a metal moments that are too large, or that the real one lacks, and can choose the wrong order."], "caution": "The crystal's structure or ground state is in some doubt; see the notes after the results.", "values": {"mean_charges_e": {"Cu": 0.58, "Cr": 1.39, "Hf": 2.17, "S": -1.03}, "charges_of_unlike_sites_e": {"S1": -1.17, "S2": -1.12, "S3": -0.95, "S4": -0.9}, "mean_basin_volumes_Å3": {"Cu": 14.0, "Cr": 9.9, "Hf": 12.0, "S": 25.0}}, "structure": {"cell": {"a": 6.186, "b": 3.563, "c": 12.54, "beta": 100.67}, "sites": [["Cu", "2e", 0.185, 0.25, 0.3004], ["Cr", "2e", 0.2421, 0.25, 0.5132], ["Hf", "2e", 0.7449, 0.25, 0.001], ["S", "2e", 0.1285, 0.25, 0.1199], ["S", "2e", 0.3718, 0.25, 0.8796], ["S", "2e", 0.6262, 0.25, 0.6053], ["S", "2e", 0.8863, 0.25, 0.3895]], "relaxed_in": "r²SCAN", "starting_structure": "a calculated one from the Alexandria database"}, "ground_state": {"method": "r²SCAN", "program": "our DFT code", "energy_above_hull_meV_per_atom": 90, "magnetic_order": "ferromagnetic", "kind_of_order_is_decided_in_this_method": false}, "notes_on_the_results": {"notes": ["The remaining notes are on the crystal's structure and ground state.", "The crystal lies 90 meV per atom above another structure of this formula, one from the Materials Project in space group Imma.", "The magnetic order is undecided, since the lowest states are too close to rank with confidence."]}, "run_times": {"this_property": ["Our DFT code, r²SCAN single point with Bader charges (14 atoms, 352 k-points, spin-polarised): 93 s on 16 vCPUs (Intel Xeon)."]}}